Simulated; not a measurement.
{"formula": "CeO2", "space_group": "Fm-3m", "property": "relaxed structure and formation energy", "method": {"name": "r²SCAN", "program": "dft", "known_error": "On oxides and halides in our tests, it missed measured formation enthalpies by 0.07 eV per atom and volumes by 1% on average."}, "notes": ["A learned potential took the relaxation's first steps, and DFT finished it. No distortion of lower symmetry was looked for, except any that an order of spins or orbitals brings, so the crystal may be unstable against one.", "The hull is built from a list of measured and predicted phases of these elements, in the same method. Most of those were relaxed by a learned potential and then loosely by DFT, which in a few left the potential's cell as it was.", "The formation energy is relative to fcc Ce and O₂ molecules.", "The gap in r²SCAN is typically 20 to 30% too narrow, by our tests."], "values": {"formation_energy_eV_per_atom": -3.718, "energy_above_hull_meV_per_atom": 0, "cohesive_energy_eV_per_atom": 6.94, "band_gap_eV": 2.2, "gap_is_direct": false, "least_direct_gap_eV": 2.3, "density_g_per_cm3": 7.11, "volume_Å3_per_atom": 13.4, "magnetic_order": "none", "dimensions_of_bonding": 3, "is_polar": false, "nearest_neighbours_Å": {"Ce–O": 2.35}, "neighbours": {"Ce": "8 O at 2.35 Å [CeO₈ cube]", "O": "4 Ce at 2.35 Å"}, "shortest_distances_of_other_pairs_Å": {"Ce–Ce": 3.84}, "lowest_mixture_of_other_formulas": [{"formula": "Ce17O32", "space_group": "P-1", "share_of_atoms": 0.961, "formation_energy_eV_per_atom": -3.733, "structure_is_from": "the Materials Project"}, {"formula": "O2", "space_group": "C2/m", "share_of_atoms": 0.039, "formation_energy_eV_per_atom": -0.028, "structure_is_from": "the Materials Project"}], "energy_above_that_mixture_meV_per_atom": -129}, "measured": ["Measured at 295 K: a = 5.410 Å (Artini et al., Inorganic Chemistry, 2015; COD 4343161). The relaxed volume is 1.6% larger.", "The measured enthalpy of formation is −3.767 eV per atom, by calorimetry and electromotive force, taken here to be of the form with space group Fm-3m (quoted by Gompa et al., Dalton Transactions, 2020). A value from equilibria is for the temperatures at which they were measured, unless it has been carried over to 298 K.", "The measured optical gap is 3.25 eV, from O 2p to Ce 4f states, at an unstated temperature, by diffuse reflectance, taken here to be of the form with space group Fm-3m (Lukens et al., Chemical Science, 2023).", "The measured bulk modulus is 202 GPa, by x-ray diffraction under pressure, on a powder (Paulin et al., Nanomaterials, 2020).", "The measured slope of the bulk modulus with pressure is 4.25, by x-ray diffraction under pressure, on a powder (Paulin et al., Nanomaterials, 2020).", "The measured Debye temperature is 455 K, from heat capacity below 10 K, on a polycrystal (Morrison et al., Journal of Chemical Physics, 2019).", "The measured pressure of the first change of structure is 30 GPa, to an orthorhombic structure, by x-ray diffraction under pressure, on a single crystal (Paulin et al., Nanomaterials, 2020).", "The measured heat capacity is 20.53 J/(K·mol of atoms), at 298 K (quoted by the CRC Handbook of Chemistry and Physics, 2000).", "The measured standard entropy is 20.77 J/(K·mol of atoms), at 298 K (quoted by the CRC Handbook of Chemistry and Physics, 2000).", "The measured thermal conductivity of the lattice is 14.1 W/(m K), at room temperature, on a polycrystal about 95% dense (quoted by Malakkal et al., Scientific Reports, 2019).", "The measured highest Raman-active phonon that isn't an LO mode is 465 cm⁻¹, by Raman spectroscopy (quoted by Wachtel et al., Advanced Materials, 2018).", "The measured static permittivity is 23, at about 94% of the theoretical density, at room temperature, by microwave dielectric resonance, on a polycrystal (Santha et al., Journal of the American Ceramic Society, 2004).", "The measured electronic permittivity is 5.31, by optical transmission and reflection, on a quasi-single crystal (quoted by Zhang et al., Chemistry of Materials, 2022).", "The measured elastic constants are C₁₁ = 403 GPa, C₁₂ = 105 GPa and C₄₄ = 60 GPa, at room temperature, by Brillouin scattering (quoted by Kanchana et al., Journal of Physics: Condensed Matter, 2006).", "A measured enthalpy of formation is usually for about 298 K, and from the elements in their standard states. It includes zero-point motion and the heat that the compound and its elements take up from 0 K, which a calculated formation energy leaves out.", "Measured: band gap 3.15 eV.", "Measured: band gap 3.23 eV (fluorite, diffuse reflectance).", "Measured: band gap 3.2 eV (cubic).", "Measured: density 7.13 g/cm³ (298 K).", "Measured: density 7.13 g/cm³ (cubic, polycrystal, 294 K).", "Measured: density 7132 kg/m³ (296 K).", "Measured: formation enthalpy -1000 kJ/mol (298 K).", "Measured: formation enthalpy -1089 kJ/mol (fluorite, 298 K).", "Measured: formation enthalpy -1088.3 kJ/mol, or -3.7598 eV/atom.", "Measured: smallest direct gap 3.27 eV (cubic fluorite, powder, UV-vis absorption).", "Measured: smallest direct gap 3.37 eV (fluorite, powder, diffuse reflectance).", "Measured: volume 13.19 Å³/atom (295 K, diffraction).", "Measured: volume 13.18 Å³/atom (298 K, diffraction).", "Measured: volume 13.20 Å³/atom (diffraction)."], "structure": {"cell": {"a": 5.438}, "sites": [["Ce", "4a", 0, 0, 0], ["O", "8c", 0.25, 0.25, 0.25]], "relaxed_in": "r²SCAN", "before_relaxation": {"source": "a measured one from the Crystallography Open Database", "space_group": "Fm-3m", "cell": {"a": 5.41}, "sites": [["Ce", "4a", 0, 0, 0], ["O", "8c", 0.25, 0.25, 0.25]]}}, "notes_on_the_results": {"notes": ["Through its 8 O, Ce shares edges with 12 Ce.", "Learned potentials relaxed some other structures of this formula and put them higher, and DFT didn't calculate them. The nearest is in space group P4_2/mnm, and is estimated to lie about 170 meV per atom higher.", "The relaxed crystal is itself among the listed phases, one from the Materials Project, and the Materials Project or the COD lists a sample in its space group.", "No moments survive from a start with parallel spins.", "The band gap is indirect, from a point near k = (0.53, 0.53, 0) to L. The least direct gap lies at a point near k = (0.56, 0.56, 0). Here k is in the reciprocal axes of the conventional cell."]}, "run_times": {"relaxation_and_ground_state": ["r²SCAN single point, 2 runs (3 atoms): 3 s (6×6×6 k-mesh, spin-polarised) and 4 s (1,024 k-points) on 4 vCPUs.", "r²SCAN relaxation (3 atoms, 6×6×6 k-mesh, 4 steps): 2 s on 4 vCPUs (AMD EPYC 9R45).", "r²SCAN single point with band energies, 2 runs (3 atoms, 6×6×6 k-mesh): 2 s (bands at 22 k-points) and 3 s (bands at 69 k-points) on 4 vCPUs (AMD EPYC).", "Together these used 56 vCPU-seconds."]}}